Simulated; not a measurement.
{"formula": "SrMg4Au5", "space_group": "P4/mmm", "property": "relaxed structure and formation energy", "method": {"name": "r²SCAN", "program": "dft", "known_error": "On alloys and other crystals with few anions or none in our tests, it missed measured formation enthalpies by 0.05 eV per atom and volumes by 1.5% on average. Its competing phases and elements may have used any of our builds. Put on one zero, their energies agreed within 0.13 meV per atom in nine of ten, but about one magnetic run in fifty ended in another state."}, "notes": ["A learned potential took the relaxation's first steps, and DFT finished it. No distortion of lower symmetry was looked for, except any that an order of spins or orbitals brings, so the crystal may be unstable against one.", "The values with spin–orbit coupling rest on a further run, with no atom moved. All the others leave it out.", "The hull is built from a list of measured and predicted phases of these elements, in the same method. Most of those were relaxed by a learned potential and then loosely by DFT, which in a few left the potential's cell as it was.", "In our tests the cohesive energies of 22 transition metals missed by 0.4 eV per atom on average, and a compound carries its elements' errors in proportion.", "The states at the Fermi level are averaged over about 0.1 eV.", "A label such as Mg1 counts that element's sites, in the structure's order.", "The formation energy is relative to fcc Sr (ferromagnetic in r²SCAN, unlike the real metal; the moments lower that metal by about 8 meV per Sr atom), hcp Mg and fcc Au.", "Our list of phases has no other structure of this formula, so none was compared."], "structure": {"cell": {"a": 3.392, "c": 16.746}, "sites": [["Sr", "1a", 0, 0, 0], ["Mg", "2g", 0, 0, 0.2208], ["Mg", "2g", 0, 0, 0.4076], ["Au", "1d", 0.5, 0.5, 0.5], ["Au", "2h", 0.5, 0.5, 0.1331], ["Au", "2h", 0.5, 0.5, 0.3156]], "relaxed_in": "r²SCAN", "before_relaxation": {"source": "a calculated one from the Alexandria database", "space_group": "P4/mmm", "cell": {"a": 3.436, "c": 16.831}, "sites": [["Sr", "1a", 0, 0, 0], ["Mg", "2g", 0, 0, 0.2206], ["Mg", "2g", 0, 0, 0.4073], ["Au", "1d", 0.5, 0.5, 0.5], ["Au", "2h", 0.5, 0.5, 0.1325], ["Au", "2h", 0.5, 0.5, 0.315]]}}, "values": {"formation_energy_eV_per_atom": -0.61, "energy_above_hull_meV_per_atom": 46, "cohesive_energy_eV_per_atom": 3.19, "band_gap_eV": 0.0, "states_at_fermi_level_per_eV_per_atom": 0.35, "unenhanced_sommerfeld_coefficient_mJ_per_K2_per_mol_of_atoms": 0.83, "density_g_per_cm3": 10.08, "volume_Å3_per_atom": 19.27, "magnetic_order": "none", "formation_energy_with_spin_orbit_eV_per_atom": -0.62, "band_gap_with_spin_orbit_eV": 0.0, "states_at_fermi_level_with_spin_orbit_per_eV_per_atom": 0.36, "dimensions_of_bonding": 3, "is_polar": false, "nearest_neighbours_Å": {"Mg–Au": 2.81, "Sr–Au": 3.27}, "neighbours": {"Sr": "8 Au at 3.27 Å and 4 Sr at 3.39 Å", "Mg1": "8 Au (4 at 2.81 and 4 at 2.88 Å) and 1 Mg at 3.13 Å", "Mg2": "8 Au at 2.85 Å and 2 Mg at 3.10 and 3.13 Å", "Au1": "8 Mg at 2.85 Å and 2 Au at 3.09 Å", "Au2": "4 Mg at 2.81 Å, 5 Au (1 at 3.06 and 4 at 3.39 Å) and 4 Sr at 3.27 Å", "Au3": "8 Mg (4 at 2.85 and 4 at 2.88 Å) and 2 Au at 3.06 and 3.09 Å"}, "shortest_distances_of_other_pairs_Å": {"Sr–Mg": 3.7}, "lowest_mixture_of_other_formulas": [{"formula": "MgAu", "space_group": "Pm-3m", "share_of_atoms": 0.6, "formation_energy_eV_per_atom": -0.61, "structure_is_from": "the Materials Project"}, {"formula": "SrMgAu2", "space_group": "Pnma", "share_of_atoms": 0.4, "formation_energy_eV_per_atom": -0.725, "structure_is_by_analogy": true}], "energy_above_that_mixture_meV_per_atom": 46}, "notes_on_the_results": {"notes": ["The relaxed crystal is itself among the listed phases, one from Alexandria.", "No lower state came from starting with parallel spins."]}, "run_times": {"relaxation_and_ground_state": ["The learned potential PET-MAD, first guess at the structure, which DFT may not use (10 atoms): 20 s on 4 vCPUs (AMD EPYC).", "r²SCAN single point, 5 runs (10 atoms): from 11 s (50 k-points, spin-polarised) to 19 s (484 k-points) on 4 vCPUs (AMD EPYC), summing to 76 s.", "r²SCAN relaxation, 2 runs (10 atoms, 5 steps): 12 s (256 k-points) and 14 s (484 k-points) on 16 vCPUs (AMD EPYC).", "r²SCAN single point with band energies (10 atoms, 256 k-points, bands at 141 k-points): 12 s on 16 vCPUs (AMD EPYC).", "r²SCAN single point with density of states (10 atoms, 98 k-points, 784-point k-mesh for the density of states): 23 s on 4 vCPUs (AMD EPYC).", "r²SCAN+SOC single point with density of states (10 atoms, 98 k-points, 784-point k-mesh for the density of states): 24 s on 16 vCPUs (AMD EPYC).", "Together these used 24 vCPU-minutes."]}}